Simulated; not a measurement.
{"formula": "V12AlSn3", "space_group": "Pmmm", "property": "magnetic moments under pressure", "method": {"name": "r²SCAN, from cells of slightly less and more volume with the shape and atoms relaxed, at 0 K", "program": "dft", "known_error": "In our tests of r²SCAN on three strongly magnetic metals, the net moment's fall with pressure was within 12% of the measured one in two of them, but three times too small in YFe₂, and in 29 crystals whose d ln m/d ln V was 1 or more, another meta-GGA found no magnetic order in half, and typically differed by a factor of two in the rest."}, "notes": ["r²SCAN can give V, Cr or Mn moments that are too large, or that the real metal lacks, and may then make it far too soft. In one test, on ten metals in which a third or more of the atoms were of those elements and had at least 1 μB, three bulk moduli were 24 to 43% below the measured ones, and the rest within 18%.", "The values leave out spin–orbit coupling.", "The remaining notes are on the crystal's structure and ground state.", "r²SCAN can give a metal moments that are too large, or that the real one lacks, and can choose the wrong order."], "caution": "The crystal's structure or ground state is in some doubt; see the notes after the results.", "values": {"log_moment_slope_with_log_volume": 2.98, "hydrostatic_bulk_modulus_GPa": 116}, "structure": {"cell": {"a": 4.977, "b": 4.968, "c": 9.978}, "sites": [["V", "2i", 0.2599, 0, 0], ["V", "2j", 0.2477, 0, 0.5], ["V", "2r", 0, 0.5, 0.1202], ["V", "2r", 0, 0.5, 0.375], ["V", "4v", 0.5, 0.2531, 0.2424], ["Al", "1f", 0.5, 0.5, 0], ["Sn", "1h", 0.5, 0.5, 0.5], ["Sn", "2q", 0, 0, 0.2489]], "relaxed_in": "r²SCAN", "starting_structure": "a calculated one from the Materials Project"}, "ground_state": {"method": "r²SCAN", "program": "dft", "energy_above_hull_meV_per_atom": 33, "magnetic_order": "antiferromagnetic"}, "notes_on_the_results": {"notes": ["With 2% less and more volume (steps of 0.02 in ln V), and the shape and atoms relaxed, in the same magnetic order, the pressure changes by +2.42 and −2.22 GPa, which is a bulk modulus of 116 GPa. Each 1% of volume changes a by 0.32%, b by 0.33% and c by 0.35%.", "The integral of the spin density's size, which is 1.25 μB per atom, changes by −6.15% when squeezed and by +5.78% when stretched, so d ln m/d ln V is 2.98.", "The remaining notes are on the crystal's structure and ground state.", "In its magnetic order, a distortion strains the crystal by up to 0.2% and shifts atoms by up to 0.07 Å, which is averaged out in the structure that is given."]}, "run_times": {"this_property": ["r²SCAN relaxation in a fixed cell, 9 runs (16 atoms, 360 k-points, spin-polarised): from 3.5 min to 15 min (both of those: 6 steps) on 16 vCPUs, summing to 84 min."]}}